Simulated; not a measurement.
{"formula": "Eu2H3Cl", "space_group": "P-3m1", "property": "electric field gradients and quadrupole couplings", "method": {"name": "r²SCAN", "program": "dft", "known_error": "In our tests on 74 crystals, none a known magnet or with a U, 83 quadrupole couplings lay typically 10% from the measured ones, but small ones can be far off, and in four salts with nearly degenerate d orbitals Fe's Mössbauer splittings were mostly 1.6 to 3 times too large."}, "notes": ["The gradients are for atoms at rest. Vzz is the tensor's principal value of largest size. A coupling is the size of eQVzz/h, for the isotope's tabulated quadrupole moment Q (Stone, IAEA, INDC(NDS)-0833, 2021). A site's number counts its element's sites in the structure's order.", "Spin–orbit coupling is left out, which can move the gradients at and beside Eu. In our tests it moved some heavy elements' by next to nothing, and Bi's in Bi₂Se₃ by over half.", "We haven't compared a gradient at Eu with measurement, so the known error doesn't cover it.", "The gradients are those of the magnetic state, whose order, uneven filling of the orbitals or slight distortion can give a site a gradient or an asymmetry that the structure's symmetry forbids. Where it makes a site's atoms differ, the largest is given. An NQR line leaves out the hyperfine field of that order, which would split it.", "Our tests had no ²H.", "The remaining notes are on the crystal's structure and ground state.", "r²SCAN can make the volume of a compound of divalent Eu 5% too small.", "r²SCAN puts europium's filled 4f states too high, so the real gap may be much wider than r²SCAN's.", "r²SCAN can choose the wrong magnetic order, or give one to a crystal that really has none."], "caution": "The crystal's structure or ground state is in some doubt; see the notes after the results.", "values": {"sites": {"Eu": {"Vzz_1e21_V_per_m2": 10.2, "asymmetry": 0.0, "isotope": "151Eu", "quadrupole_coupling_size_MHz": 222, "highest_NQR_line_MHz": 66.6}, "H1": {"Vzz_1e21_V_per_m2": -0.015, "asymmetry": 0.0, "isotope": "2H", "quadrupole_coupling_size_MHz": 0.001, "highest_NQR_line_MHz": 0.0008}, "H2": {"Vzz_1e21_V_per_m2": -0.109, "asymmetry": 0.0, "isotope": "2H", "quadrupole_coupling_size_MHz": 0.0075, "highest_NQR_line_MHz": 0.0057}, "Cl": {"Vzz_1e21_V_per_m2": 0.186, "asymmetry": 0.0, "Vzz_axis": "along c (towards a neighbouring H)", "isotope": "35Cl", "quadrupole_coupling_size_MHz": 0.367, "highest_NQR_line_MHz": 0.184}}}, "structure": {"cell": {"a": 4.021, "c": 6.755}, "sites": [["Eu", "2d", "1/3", "2/3", 0.2007], ["H", "1a", 0, 0, 0], ["H", "2d", "1/3", "2/3", 0.8457], ["Cl", "1b", 0, 0, 0.5]], "relaxed_in": "r²SCAN", "starting_structure": "a calculated one from the Materials Project"}, "ground_state": {"method": "r²SCAN", "program": "dft", "energy_above_hull_meV_per_atom": 10, "magnetic_order": "ferromagnetic", "kind_of_order_is_decided_in_this_method": false}, "notes_on_the_results": {"notes": ["By Löwdin's projections, Cl's p orbital along the axis of Vzz holds 1.78 electrons, and the two across it 1.80 each on average. These counts move charge from anions to cations, so they compare only between sites with like neighbours, and to about 0.03 electron. In our tests an imbalance of under 0.2 electron followed the gradient poorly.", "The remaining notes are on the crystal's structure and ground state.", "The magnetic order is undecided, since the lowest states are too close to rank with confidence.", "The gap depends on the order: in r²SCAN and on the same k-points, another state, with opposed spins and no net moment, has a gap that is 0.19 eV wider."]}, "run_times": {"this_property": ["r²SCAN single point with electric field gradients (6 atoms, 450 k-points, spin-polarised): 30 s on 4 vCPUs (AMD EPYC).", "r²SCAN single point (6 atoms, 450 k-points, spin-polarised): 29 s on 4 vCPUs (AMD EPYC).", "Together these used 3.9 vCPU-minutes."]}}